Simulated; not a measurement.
{"formula": "Tl2DyInI6", "space_group": "R3", "property": "orbital make-up of the electronic states", "method": {"name": "r²SCAN+rVV10, with Löwdin's projections of the states", "program": "our DFT code", "known_error": "In our tests on 61 crystals, our DFT code and VASP agreed within 0.05 eV on a centre and 1 point on a share nine times in ten, but another choice of orbitals often changes a share by 10 to 60% of itself, and typically moves a centre by 0.1 eV, or by 0.3 for an early metal's d and 0.7 for a metal's p."}, "notes": ["Our DFT code projects the states on free atoms' orbitals, made orthogonal by Löwdin's method, and our own script averages over energy, so counts and shares are approximate.", "A shell's centre is the mean energy of the middle 80% of its filled states, over all its element's atoms, and its marks are the means around their 10% and 90% points. Its count includes its share of the bonds, so a formally empty shell has one too.", "Energies are from the valence-band top, and states are counted down to −17 eV. A shell may have gaps between its marks, so its centre is a mean and needn't be a level. Weight in a distant band can pull a mark far out, and the centre too.", "The shares of the highest filled and the lowest empty state are means over any states that are degenerate with them. Those within 0.3 eV can differ, since a flatter band nearby can outweigh that state.", "The rest of the states lies in shells that aren't named, such as most elements' outer s, or in no orbital, as between the atoms. Most metals' empty p shells aren't projected on, so their neighbours' counts and shares take in part of that weight.", "The d shell of Dy is wide enough to take in part of the neighbours' states, so its weight in the filled states can be too high.", "These states are calculated without spin–orbit coupling, which would split I 5p, In 5p and Tl 6p.", "The remaining notes are on the crystal's structure and ground state.", "Dy is calculated as trivalent, with its 4f electrons held in the core, so their moment and levels are left out. Its PAW file is pslibrary's, regenerated with an added f projector that was set by agreement with VASP.", "The gap in r²SCAN+rVV10 is usually too narrow, but the 4f levels that are left out, above all Pr's and Tb's, can really lie inside a wide gap, and make the real one narrower still.", "With spin–orbit coupling a gap in r²SCAN+rVV10 is usually too narrow, so it needn't be nearer the real one than the gap without.", "The ground state's values with spin–orbit coupling are our DFT code's without it, plus the changes that VASP finds in r²SCAN, since our DFT code can't add it with our PAW files that hold 4f electrons in the core."], "caution": "The crystal's structure or ground state is in some doubt; see the notes after the results.", "structure": {"cell": {"a": 8.581, "c": 20.828}, "sites": [["Tl", "3a", 0, 0, 0], ["Tl", "3a", 0, 0, 0.4792], ["Dy", "3a", 0, 0, 0.6906], ["In", "3a", 0, 0, 0.201], ["I", "9b", 0.0207, 0.4017, 0.4373], ["I", "9b", 0.059, 0.6808, 0.2693]], "relaxed_in": "r²SCAN+rVV10", "starting_structure": "a calculated one from the Alexandria database"}, "values": {"filled_shells": {"Tl 6s": {"electrons_per_atom": 2.0, "centre_eV": -4.49, "lower_mark_eV": -5.4, "upper_mark_eV": -1.0}, "Tl 6p": {"electrons_per_atom": 0.9, "centre_eV": null, "lower_mark_eV": null, "upper_mark_eV": -1.6}, "Dy 5d": {"electrons_per_atom": 1.8, "centre_eV": null, "lower_mark_eV": null, "upper_mark_eV": -1.3}, "In 5s": {"electrons_per_atom": 1.9, "centre_eV": -2.72, "lower_mark_eV": -4.7, "upper_mark_eV": -0.2}, "In 5p": {"electrons_per_atom": 1.0, "centre_eV": null, "lower_mark_eV": null, "upper_mark_eV": -1.6}, "I 5p": {"electrons_per_atom": 5.3, "centre_eV": -2.07, "lower_mark_eV": -3.5, "upper_mark_eV": -1.0}}, "shares_within_0.3_eV_of_the_valence_band_top_percent": {"I 5p": 58, "In 5s": 34, "Dy 5d": 2, "Tl 6s": 2, "Tl 6p": 1, "the rest": 3}, "shares_within_0.3_eV_of_the_conduction_band_bottom_percent": {"Dy 5d": 55, "Tl 6p": 16, "In 5p": 16, "I 5p": 5, "the rest": 7}, "shares_of_the_highest_filled_state_percent": {"I 5p": 58, "In 5s": 35, "Tl 6s": 3, "Tl 6p": 1, "the rest": 2}, "shares_of_the_lowest_empty_state_percent": {"Dy 5d": 58, "In 5p": 21, "Tl 6p": 12, "I 5p": 2, "the rest": 7}}, "ground_state": {"method": "r²SCAN+rVV10", "program": "our DFT code", "energy_above_hull_meV_per_atom": 48, "magnetic_order_without_4f_moments": "none"}, "notes_on_the_results": {"notes": ["Part of Tl 6p lies far down, among the s bands, which pull its lower mark down to −12.3 eV, and can pull its centre too, which comes out at −3.81 eV, so neither is given as a value.", "Part of Dy 5d lies far down, among the s bands, which pull its lower mark down to −10.8 eV, and can pull its centre too, which comes out at −3.15 eV, so neither is given as a value.", "Part of In 5p lies far down, among the s bands, which pull its lower mark down to −12.3 eV, and can pull its centre too, which comes out at −4.20 eV, so neither is given as a value.", "The remaining notes are on the crystal's structure and ground state.", "The ground state's band edges weren't searched for again with spin–orbit coupling, so its gap with that may be too wide."]}, "run_times": {"this_property": ["Our DFT code, r²SCAN+rVV10 single point with density of states (10 atoms, 4×4×4 k-mesh, 8×8×8 k-mesh for the density of states): 80 s on 16 vCPUs (Intel Xeon)."]}}